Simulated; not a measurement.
{"material": "amorphous Ta₆₈Zr₃₂ oxide", "family": "amorphous high-κ oxides", "design": {"base": "Ta", "second": "Zr", "second_percent": 32, "third": null, "third_percent": 0, "fourth": null, "fourth_percent": 0, "nitrogen": 0}, "nominal_atomic_percent": {"O": 70.06, "Ta": 20.36, "Zr": 9.58}, "method": "One cell of this glass, which learned potentials quenched from the melt and DFT then relaxed. One cell's values scatter about the glass's. Springs kept the hot anions from pairing. So fast a quench leaves more disorder than a real glass has, and the composition may really crystallise or unmix. VASP then calculated the cells in r²SCAN+rVV10 at one k-point, without spin. A cell counts as relaxed if no force is over 0.15 eV/Å. A learned potential proposes how the ions follow a strain or a field, and directions in which it slides are pinned. That can leave one cell's modulus a fifth too high. The moduli are Voigt's averages, an upper bound. Neighbours are counted within 1.32 times the cation's usual distance to its three nearest anions, and their means are over the cations. The mean bond length averages each kind of bond's median. The formation energy is from the elements' crystals and molecules, whose runs had their own cutoff and k-meshes, with no correction. The electrons' responses are plain r²SCAN's. The spectrum is of independent electrons on a finer mesh, with the empty bands raised by HSE06's shift. Tauc's line is fitted where α is 30,000 to 200,000 per cm, and no gap is given where it ends well below the cells' lowest transitions. The index is at 633 nm, from ε∞ in a finite field, with that spectrum's dispersion.", "check_against_measurements": {"summary": "Against measurements on dense films and bulk glasses of oxides and oxynitrides, this method's mean error, and its root-mean-square error in a change, were: density 1% low and 5% (45 cases); Young's modulus 18% low and 21% (29 cases); index 1% high and 3% (34 cases); dielectric constant κ 3% low and 37% (76 cases); Tauc gap 13% low and 23% (31 cases, and 1 with no value). Over amorphous materials of all sorts, they were 1% high and 2% for 50 bond lengths, and 1% high and 13% for 53 coordination numbers. No formation energy or thermal conductivity was compared.", "properties": {"density": {"bar": "met", "least_change_taken_as_resolved": "12%"}, "Young's modulus": {"bar": "missed, with an error in a change of 21% (23% among films), against a bar of 11% and 64% for predicting no change", "least_change_taken_as_resolved": "26%"}, "refractive index": {"bar": "missed, with an error in a change of 4.1% among films, against a bar of 3.5% and 19% for predicting no change", "least_change_taken_as_resolved": "7%"}, "dielectric constant κ": {"bar": "missed, with an error in a change of 37% (45% among films), against a bar of 15% and 90% for predicting no change", "least_change_taken_as_resolved": "57%"}, "Tauc gap": {"bar": "missed, with an error in a change of 23%, against a bar of 9% and 39% for predicting no change", "least_change_taken_as_resolved": "26%"}, "mean bond length": {"bar": "missed, with an error in a change of 2.7% among films, against a bar of 2% and 22% for predicting no change", "least_change_taken_as_resolved": "4%"}, "mean coordination number": {"bar": "missed, with an error in a change of 13% (15% among films), against a bar of 10% and 69% for predicting no change", "least_change_taken_as_resolved": "17%"}}}, "known_limit": "In the comparison with measurements, five of nine films with much La or Zr had a calculated κ of 1.6 to 1.8 times the measured one, though two of LaLuO₃ had a third too little. So a rise in κ that comes from adding either may not be real.", "atoms_in_the_cell": {"O": 70, "Ta": 20, "Zr": 10}, "density_g_per_cm3": 7.145, "youngs_modulus_gpa": 110.045, "mean_coordination": 6.0, "mean_bond_length_angstrom": 2.028, "formation_energy_ev_per_atom": -3.214, "bulk_modulus_gpa": 95.957, "shear_modulus_gpa": 42.038, "failures": [], "structure_from_the_learned_potential": {"cubic_cell_side_angstrom": 11.063, "positions_angstrom": {"O": [[3.896, 0.5, 9.163], [5.082, 5.092, 3.478], [4.272, 8.172, 3.155], [8.089, 6.811, 8.308], [8.809, 1.06, 7.833], [0.954, 3.494, 6.355], [8.685, 9.423, 7.027], [4.578, 3.617, 0.742], [10.853, 9.493, 0.78], [3.666, 9.393, 0.013], [3.647, 8.593, 8.349], [8.576, 10.666, 4.485], [7.753, 7.617, 5.633], [5.52, 10.186, 2.236], [3.277, 1.24, 0.73], [10.924, 4.105, 0.311], [6.339, 2.426, 7.321], [0.59, 10.606, 5.055], [0.952, 7.519, 10.553], [9.05, 2.482, 10.822], [4.045, 5.411, 8.134], [9.088, 1.444, 2.598], [4.19, 6.62, 5.395], [8.397, 5.607, 10.949], [6.169, 1.711, 1.284], [10.434, 9.222, 3.31], [10.228, 3.109, 8.414], [3.035, 10.737, 3.103], [1.774, 5.695, 1.827], [7.002, 2.624, 3.508], [10.477, 4.448, 4.202], [7.908, 5.119, 3.91], [4.092, 2.42, 3.035], [1.161, 10.127, 9.444], [1.521, 6.033, 7.354], [3.747, 10.74, 5.622], [7.857, 4.1, 8.802], [9.811, 5.549, 6.758], [6.672, 7.908, 0.636], [6.564, 10.623, 7.079], [10.387, 1.972, 4.576], [8.513, 3.331, 5.795], [2.321, 4.87, 4.316], [9.537, 10.463, 9.468], [2.294, 5.147, 10.301], [10.162, 6.597, 1.553], [9.292, 3.902, 2.121], [0.5, 0.596, 2.353], [10.745, 5.391, 9.361], [4.898, 3.328, 9.376], [9.114, 8.107, 10.756], [5.786, 6.272, 9.841], [10.517, 8.082, 8.267], [0.44, 1.473, 10.653], [8.276, 10.072, 1.756], [10.525, 7.633, 5.489], [1.75, 7.671, 3.543], [1.218, 2.934, 2.42], [6.163, 0.003, 4.425], [8.082, 7.439, 2.707], [2.058, 8.487, 6.141], [4.14, 6.498, 1.116], [2.027, 1.815, 4.508], [6.988, 8.986, 9.313], [3.707, 2.833, 6.665], [5.73, 8.688, 5.083], [6.611, 0.674, 9.777], [6.775, 4.792, 1.541], [1.19, 0.919, 7.595], [6.113, 4.965, 6.366]], "Ta": [[8.41, 5.674, 2.081], [9.454, 8.6, 1.741], [0.847, 5.775, 0.277], [8.918, 3.214, 3.903], [7.636, 10.616, 8.718], [4.971, 3.864, 7.489], [7.321, 9.689, 5.633], [1.041, 3.58, 4.396], [10.772, 8.868, 10.028], [0.815, 8.638, 4.779], [10.384, 0.174, 3.798], [4.584, 9.979, 4.048], [7.376, 7.202, 10.038], [9.265, 7.491, 6.974], [0.183, 4.789, 7.558], [9.33, 4.156, 10.07], [5.617, 3.523, 2.422], [8.13, 2.783, 7.481], [2.584, 1.399, 2.458], [3.051, 9.954, 9.452]], "Zr": [[3.217, 6.3, 3.143], [4.925, 8.412, 1.232], [2.603, 1.171, 6.266], [10.799, 1.018, 8.914], [10.605, 2.224, 1.187], [3.19, 7.066, 7.049], [7.129, 0.461, 2.601], [4.952, 1.709, 10.662], [6.199, 6.28, 4.941], [4.257, 5.158, 10.505]]}}, "structure_relaxed_by_dft": {"cubic_cell_side_angstrom": 10.951, "positions_angstrom": {"O": [[4.048, 0.458, 9.078], [4.852, 4.917, 3.527], [4.917, 7.633, 3.191], [7.894, 6.801, 8.138], [8.723, 1.039, 7.682], [0.809, 3.424, 6.18], [8.483, 9.355, 7.027], [4.501, 3.513, 0.711], [10.882, 9.172, 0.788], [3.929, 9.15, 0.138], [3.773, 8.537, 8.348], [8.325, 10.584, 4.484], [7.598, 7.634, 5.516], [5.538, 9.791, 2.213], [3.23, 1.135, 0.596], [10.757, 4.077, 0.293], [6.155, 2.389, 7.073], [0.452, 10.64, 5.027], [1.086, 7.365, 10.231], [9.03, 2.317, 10.526], [4.127, 5.49, 8.228], [8.893, 1.418, 2.512], [3.971, 6.464, 5.391], [8.198, 5.471, 10.715], [6.085, 1.604, 1.293], [10.505, 9.138, 3.239], [10.107, 3.109, 8.24], [3.073, 10.602, 2.906], [1.582, 6.089, 1.931], [6.827, 2.488, 3.529], [10.244, 4.445, 3.969], [7.559, 5.06, 3.774], [3.989, 2.366, 2.926], [1.324, 10.044, 9.407], [1.582, 5.869, 7.312], [3.423, 10.463, 5.423], [7.72, 4.034, 8.636], [9.679, 5.572, 6.577], [7.306, 7.475, 1.099], [6.363, 10.536, 7.172], [10.232, 1.969, 4.371], [8.416, 3.335, 5.677], [2.126, 4.876, 4.227], [9.537, 10.379, 9.388], [2.315, 4.949, 10.42], [9.986, 6.432, 1.26], [8.924, 3.855, 1.942], [0.442, 0.592, 2.239], [10.598, 5.344, 9.209], [4.952, 3.365, 9.252], [9.101, 8.057, 10.524], [5.616, 6.766, 10.214], [10.381, 7.992, 8.141], [0.557, 1.506, 10.542], [8.352, 10.021, 1.855], [10.489, 7.719, 5.364], [2.481, 8.192, 3.794], [1.191, 2.957, 2.268], [5.852, 10.798, 4.409], [8.612, 7.264, 3.086], [1.828, 8.458, 6.429], [4.024, 6.346, 1.214], [1.962, 1.794, 4.35], [6.915, 9.038, 9.607], [3.531, 2.875, 6.61], [5.383, 8.575, 5.417], [6.707, 0.874, 9.648], [6.467, 4.864, 1.443], [1.161, 0.923, 7.509], [6.002, 4.982, 6.288]], "Ta": [[8.182, 5.695, 1.993], [9.319, 8.395, 1.667], [0.809, 5.77, 0.308], [8.734, 3.165, 3.773], [7.605, 10.539, 8.684], [4.872, 3.866, 7.372], [7.019, 9.608, 5.672], [0.904, 3.511, 4.23], [10.842, 8.812, 9.87], [0.97, 8.806, 4.84], [10.09, 0.073, 3.584], [4.356, 9.566, 3.922], [7.467, 7.168, 9.887], [9.202, 7.495, 6.764], [0.139, 4.742, 7.39], [9.244, 4.081, 9.892], [5.51, 3.485, 2.428], [7.948, 2.721, 7.32], [2.507, 1.353, 2.304], [3.225, 9.829, 9.53]], "Zr": [[3.184, 6.257, 3.203], [5.256, 7.955, 1.126], [2.508, 1.138, 6.116], [10.691, 1.088, 8.832], [10.464, 2.196, 1.112], [3.167, 7.047, 7.083], [6.924, 0.362, 2.65], [4.956, 1.721, 10.529], [6.013, 6.311, 4.835], [4.269, 5.13, 10.425]]}}, "run_times": ["melt and quench on the learned potential PET-MAD-S 1.6 (with VASP's single points, to correct its pressure), 6 runs (97 to 100 atoms): 3,393 to 7,747 s each on 4 vCPUs (AMD EPYC, Intel Xeon).", "r²SCAN+rVV10 relaxation in VASP, 6 runs (97 to 100 atoms): 296 to 1,809 s each on 16 vCPUs (AMD EPYC).", "r²SCAN response to a field in VASP, 4 runs (97 to 100 atoms): 1,213 to 3,192 s each on 16 vCPUs (AMD EPYC, Intel Xeon).", "r²SCAN+rVV10 force constants in VASP, 4 runs (97 to 100 atoms): 425 to 943 s each on 16 vCPUs (AMD EPYC).", "r²SCAN+rVV10 elastic constants in VASP, 6 runs (97 to 100 atoms): 545 to 1,320 s each on 16 vCPUs (AMD EPYC, Intel Xeon).", "HSE06 levels in VASP, 4 runs (97 to 100 atoms): 249 to 404 s each on 16 vCPUs (AMD EPYC, Intel Xeon).", "r²SCAN optical spectrum in VASP, 4 runs (97 to 100 atoms): 920 to 1,114 s each on 16 vCPUs (AMD EPYC, Intel Xeon)."]}